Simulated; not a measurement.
{"formula": "CsCeSnSe4", "space_group": "P2_1/m", "property": "Mössbauer parameters", "of": {"nucleus": "119Sn"}, "method": {"name": "r²SCAN+rVV10", "program": "dft", "known_error": "In our tests its isomer shifts missed 27 measured ones by 0.12 mm/s on average, and its splittings were typically a quarter off, and too large for tin(II)."}, "notes": ["The parameters are for atoms at rest. Velocities are for the γ ray of 23.87 keV. The splitting has the sign of eQVzz, for the excited level's tabulated quadrupole moment Q of −132 mb (Stone, IAEA, INDC(NDS)-0833, 2021).", "The hyperfine field rests on the calculated magnetic order, leaves out its orbital and dipolar parts, and isn't given as a value. At Sb in Pd₂MnSb it was 15% too large (Phys. Rev. C 13, OSTI 7362589).", "The isomer shift is against CaSnO₃ or SnO₂, from the density at the nucleus by a straight line that is fitted to the measured shifts of 27 sites. How well it ranks similar crystals hasn't been tested.", "Spin–orbit coupling is left out, which can move the gradients at and beside Ce and Sn. In our tests it moved some heavy elements' by next to nothing, and Bi's in Bi₂Se₃ by over half.", "The gradients are those of the magnetic state, whose order, uneven filling of the orbitals or slight distortion can give a site a gradient or an asymmetry that the structure's symmetry forbids.", "Where the asymmetry is near 1, the signs and Vzz's axis say little.", "The remaining notes are on the crystal's structure and ground state.", "r²SCAN leaves the 4f electron of trivalent Ce at the Fermi level, which can make an insulator a metal. A partly filled 4f shell has several states in r²SCAN, and a calculation can end in one that is up to 0.1 eV per atom above the lowest.", "r²SCAN+rVV10 can choose the wrong magnetic order, or give one to a crystal that really has none."], "caution": "The crystal's structure or ground state is in some doubt; see the notes after the results.", "values": {"sites": {"Sn": {"isomer_shift_mm_per_s": 1.46, "quadrupole_splitting_mm_per_s": 0.39, "Vzz_1e21_V_per_m2": -4.16, "asymmetry": 0.88, "Vzz_axis": "at 19° to its shortest bond (to Se)", "contact_hyperfine_field_T": null}}}, "structure": {"cell": {"a": 7.024, "b": 7.178, "c": 9.746, "beta": 108.77}, "sites": [["Cs", "2e", 0.2573, 0.25, 0.4435], ["Ce", "2e", 0.2688, 0.25, 0.945], ["Sn", "2e", 0.7188, 0.25, 0.8286], ["Se", "2e", 0.9219, 0.25, 0.6609], ["Se", "2e", 0.947, 0.25, 0.0863], ["Se", "4f", 0.4736, 0.5176, 0.7937]], "relaxed_in": "r²SCAN+rVV10", "starting_structure": "a calculated one from the Alexandria database"}, "ground_state": {"method": "r²SCAN+rVV10", "program": "dft", "energy_above_hull_meV_per_atom": 7, "magnetic_order": "antiferromagnetic", "kind_of_order_is_decided_in_this_method": false}, "notes_on_the_results": {"notes": ["At Sn the calculation gives a contact hyperfine field of size 0.8 T.", "By Löwdin's projections, Sn's valence shell holds 1.19 s and 2.15 p electrons, of which the p orbital along the axis of Vzz holds 0.73 electrons, and the two across it 0.71 each on average. These counts move charge from anions to cations, so they compare only between sites with like neighbours, and to about 0.03 electron. In our tests an imbalance of under 0.2 electron followed the gradient poorly. In a few test crystals an s electron was worth about +3.6 mm/s of shift, and a p electron −0.4.", "The remaining notes are on the crystal's structure and ground state.", "The magnetic order is undecided, since the states that were compared may fill their orbitals differently.", "Beside the open 4f shell of trivalent Ce, the gap in r²SCAN+rVV10 usually opens at the 4f levels, and one of this size was typically a third of HSE06's in our tests."]}, "run_times": {"this_property": ["r²SCAN+rVV10 single point with electric field gradients, with its SCF unconverged, 2 runs (28 atoms, 48 k-points, spin-polarised): 9.3 to 18 min each on 16 vCPUs (Intel Xeon).", "r²SCAN+rVV10 single point with electric field gradients (28 atoms, 48 k-points, spin-polarised): 14 min on 32 vCPUs (Intel Xeon).", "r²SCAN+rVV10 single point, with its SCF unconverged (28 atoms, 48 k-points, spin-polarised): 10 min on 16 vCPUs (Intel Xeon).", "r²SCAN+rVV10 single point (28 atoms, 48 k-points, spin-polarised): 15 min on 32 vCPUs (Intel Xeon).", "Together these used 26 vCPU-hours."]}}